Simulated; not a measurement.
{"material": "amorphous SiO₂/largely crystalline HfO₂ with an oxide layer of Ce, at 10.9×10¹⁴ cations/cm²", "family": "thinner and thicker dipole layers between amorphous silica and largely crystalline hafnia", "design": {"dopant": "Ce", "codopant": null, "share": 50, "cations": 12}, "added_cations_1e14_per_cm2": {"Ce": 10.88}, "method": "Learned potentials made this structure. NEP89 quenched the two films, and PET-MAD relaxed them, and then, with every mass set to 25 u, melted the middle of the stack at 5000 K, held it at 3200 K for 4.5 ps, cooled it to 1400 K in 9 ps and then to 100 K, and relaxed it. r²SCAN at 500 eV (PAW, Γ point, dipole correction) then relaxed it for up to 12 steps, towards 0.12 eV/Å. Atoms tagged 0 stayed where the potentials put them, and those tagged 2 moved as one body. The undoped stacks' and crystalline oxides' values were calculated beforehand in the DFT code, with the same PAW files. A threshold shift is the vacuum step of a blank, which is the same stack with a layer of HfO₂, less this stack's. The blank's layer has as many cations as this one. What HSE06 adds to the blank is taken from a blank with eight. No cell was tested for whether bonds still join the silica to the hafnia.", "check_against_measurements": "At this dose the method failed its check. With La, Al and Y, mean shifts from the blank were 0.37 V off, where predicting no shift gives 0.29, though the three came out in the measured order. From the stack with no layer, which wasn't the check's zero, they were 0.20 V off. The measured values were interpolated or scaled from other doses, and the other elements and quantities are unchecked at this one. No measured shift was compared for Ce.", "limits": "There is no silicon channel, gate metal or fixed charge, and the layer was put at the interface by hand. The potentials have no explicit long-range electrostatics. PET-MAD's energies favour large dipoles more than r²SCAN's do, so it probably exaggerates differences between layers. The slab's free faces can set its gap. The melt's height is fixed by an assumed volume for each oxide, which the added thickness mostly repeats.", "note": "This is one small glass. Its step scatters from glass to glass by 0.6 to 1.2 V, depending on the layer, so only the mean of many is a prediction. A state's shares are as the DFT code divides it among the atoms, and another division would give other shares.", "zero_of_the_shifts": "The blank only adds HfO₂ to HfO₂, which should shift nothing, yet its vacuum step lies 0.41 ± 0.05 V from that of the stack with no layer, for an unknown cause. So the zero of these shifts is unsure by about that much, and those from the blank were mostly more negative than the measured ones.", "threshold_shift_of_all_cells_V": {"mean": -0.742, "standard_error": 0.063, "cells": 125, "mean_from_the_stack_with_no_layer": -0.341}, "r2SCAN": {"vacuum_step_hafnia_less_silica_eV": -0.628, "slab_gap_eV": 1.059, "highest_filled_state_shares": {"Si": 0.0, "O": 0.95, "Hf": 0.05, "Ce": 0.0}, "lowest_empty_state_shares": {"Si": 0.0, "O": 0.04, "Hf": 0.0, "Ce": 0.95}, "threshold_shift_V": -1.195, "largest_force_left_eV_per_angstrom": 0.532, "dopants": {"Ce": {"effective_coordination_number": 4.84, "oxygen_bond_angstrom": 2.23, "share_of_its_oxygens_on_Si": 0.44, "share_of_its_oxygens_on_Hf": 0.4}}, "Si_O_Si_bridges": 39, "oxygens_on_one_Si": 18, "O_O_bonds": 0}, "structure_from_the_learned_potentials": {"cell_angstrom": [10.5, 10.5, 31.0], "elements": "Si Si Si O O O O O Si O O O O O O O O O Si O Si O O O Si O O O O O Si O Si O O Si Si O Si Si Si O O O Si O O O Si O O Si O Si Si O O O O O O O O Si O O O Si Si O Si Si Hf O O Hf Hf O Hf O O O O O O Hf O Hf O Hf Hf O O Hf Hf O O O O Hf O O Hf O O O O Hf Hf Hf O Hf O O O O O Hf O O O O O Hf O Hf Hf O Hf O O O Hf O Hf O O O O O Hf O O O O O O O O O Ce Ce O O O O O O O Ce Ce O O Ce O O Ce O Ce Ce O O Ce O Ce O Ce O O Ce", "tags": "101000110010010110110100101010110101100011110110011011010001100101011000122122212221121222221212122211121121112211112121112121221111222221211121111111111111111111111111111111111111", "positions_angstrom": [[6.12, 8.007, 11.35], [5.356, 6.507, 5.957], [5.465, 1.685, 9.318], [4.18, 5.397, 5.796], [1.628, 4.806, 5.724], [1.114, 8.47, 7.891], [4.526, 2.683, 10.186], [4.862, 5.159, 9.878], [8.049, 5.33, 6.168], [6.78, 2.412, 8.621], [0.491, 3.44, 9.882], [6.089, 2.103, 6.105], [2.906, 4.525, 8.02], [4.78, 8.171, 12.231], [0.042, 10.028, 6.092], [6.57, 6.36, 15.4], [2.23, 9.561, 16.636], [6.75, 5.894, 5.363], [3.382, 5.489, 9.236], [6.155, 0.693, 10.38], [1.043, 8.726, 6.298], [5.614, 8.036, 9.801], [2.514, 9.02, 5.739], [9.442, 9.755, 8.425], [0.303, 1.858, 9.566], [4.476, 9.098, 7.643], [8.569, 1.478, 13.706], [7.927, 3.803, 6.677], [3.259, 9.015, 14.126], [8.487, 1.21, 6.874], [9.986, 4.286, 10.858], [5.313, 9.629, 16.325], [0.017, 8.71, 9.048], [0.178, 5.65, 11.586], [3.513, 2.834, 6.083], [1.544, 8.165, 17.203], [1.787, 5.791, 11.921], [0.571, 7.324, 5.638], [4.574, 1.642, 6.456], [4.758, 7.742, 8.477], [5.192, 3.936, 10.949], [0.202, 8.886, 17.879], [6.68, 3.563, 11.481], [2.741, 7.487, 18.11], [0.358, 5.767, 6.077], [1.56, 1.068, 10.214], [0.485, 9.185, 10.54], [5.62, 6.753, 7.539], [9.351, 6.058, 8.603], [2.405, 5.381, 10.498], [9.355, 1.39, 10.161], [4.083, 9.208, 6.062], [8.964, 5.007, 9.784], [3.258, 8.527, 12.612], [9.804, 0.37, 7.296], [9.662, 7.396, 9.45], [4.896, 7.964, 5.338], [0.142, 5.61, 7.698], [4.504, 1.344, 8.061], [8.59, 5.835, 13.766], [2.034, 4.748, 13.132], [0.369, 1.413, 8.001], [4.37, 0.25, 5.638], [3.429, 4.001, 13.651], [9.456, 5.36, 5.342], [4.34, 1.867, 16.204], [3.315, 7.041, 8.643], [1.34, 10.405, 11.312], [7.327, 1.656, 14.784], [8.207, 6.273, 7.489], [3.06, 4.377, 6.396], [7.349, 2.369, 7.085], [6.206, 7.494, 20.233], [9.738, 5.138, 25.606], [6.241, 7.945, 25.662], [7.966, 10.098, 21.514], [0.992, 9.096, 25.231], [9.74, 10.388, 25.607], [7.989, 3.845, 25.235], [4.454, 0.961, 20.147], [0.99, 7.626, 23.84], [0.988, 5.101, 23.648], [2.739, 5.138, 25.602], [9.756, 1.009, 21.977], [7.969, 0.978, 20.041], [2.74, 1.262, 24.132], [7.227, 3.296, 15.097], [7.992, 9.095, 25.235], [6.237, 2.695, 25.663], [6.239, 1.259, 24.137], [0.989, 3.846, 25.23], [7.987, 2.374, 23.849], [9.478, 3.356, 12.051], [2.741, 6.512, 24.132], [7.972, 4.894, 21.493], [4.498, 10.351, 23.65], [4.492, 8.696, 20.013], [2.741, 7.948, 25.657], [4.495, 5.102, 23.65], [4.49, 3.846, 25.232], [6.166, 2.064, 18.26], [2.521, 2.139, 18.221], [1.0, 10.044, 21.578], [7.99, 7.625, 23.846], [9.678, 3.729, 21.711], [8.235, 8.589, 16.541], [7.989, 5.098, 23.652], [2.837, 7.502, 20.245], [4.348, 3.109, 17.738], [2.667, 2.208, 20.331], [4.492, 7.626, 23.844], [9.738, 1.26, 24.135], [2.726, 6.236, 21.927], [4.398, 3.416, 19.841], [2.788, 8.953, 21.841], [6.215, 3.724, 21.668], [7.989, 10.349, 23.652], [6.209, 2.178, 20.323], [6.239, 5.136, 25.609], [7.971, 3.492, 19.815], [6.038, 7.556, 18.117], [0.953, 3.439, 19.97], [0.988, 10.351, 23.648], [9.703, 2.263, 20.271], [9.743, 7.947, 25.658], [4.498, 10.04, 21.563], [4.494, 9.096, 25.233], [0.988, 2.375, 23.841], [0.957, 4.873, 21.487], [6.279, 8.938, 21.755], [6.266, 0.971, 22.013], [5.844, 4.552, 17.482], [6.241, 6.509, 24.136], [4.49, 2.376, 23.843], [9.739, 6.51, 24.134], [6.24, 10.386, 25.611], [2.741, 10.388, 25.601], [2.902, 2.486, 13.851], [2.738, 2.698, 25.656], [6.019, 1.066, 14.028], [4.47, 4.846, 21.495], [2.638, 0.98, 21.994], [9.74, 2.697, 25.66], [9.769, 6.231, 21.927], [2.769, 9.742, 11.653], [4.516, 6.145, 19.955], [2.737, 3.719, 21.737], [2.235, 7.269, 12.352], [1.022, 6.047, 19.8], [7.392, 8.996, 11.625], [9.745, 7.562, 19.941], [0.882, 0.609, 17.531], [1.129, 8.605, 20.144], [7.907, 6.239, 19.999], [9.831, 2.3, 18.116], [9.671, 8.99, 21.644], [0.602, 0.549, 12.58], [0.92, 0.84, 19.961], [0.647, 3.773, 15.677], [0.472, 2.304, 13.916], [0.957, 4.596, 17.472], [3.17, 4.745, 17.358], [9.172, 5.138, 17.241], [7.852, 3.352, 17.441], [4.434, 4.272, 12.351], [0.868, 6.885, 16.398], [4.804, 6.367, 16.988], [0.893, 1.053, 15.453], [6.863, 9.824, 17.522], [6.518, 5.086, 13.802], [6.21, 6.235, 21.975], [4.315, 4.806, 14.745], [3.976, 0.365, 14.975], [9.584, 8.209, 13.886], [8.951, 7.456, 12.216], [7.811, 8.861, 19.72], [9.04, 6.936, 15.704], [6.794, 6.597, 11.889], [7.74, 1.083, 16.257], [7.796, 1.496, 11.589]]}, "structure_after_r2SCAN": {"cell_angstrom": [10.5, 10.5, 31.0], "elements": "Si Si Si O O O O O Si O O O O O O O O O Si O Si O O O Si O O O O O Si O Si O O Si Si O Si Si Si O O O Si O O O Si O O Si O Si Si O O O O O O O O Si O O O Si Si O Si Si Hf O O Hf Hf O Hf O O O O O O Hf O Hf O Hf Hf O O Hf Hf O O O O Hf O O Hf O O O O Hf Hf Hf O Hf O O O O O Hf O O O O O Hf O Hf Hf O Hf O O O Hf O Hf O O O O O Hf O O O O O O O O O Ce Ce O O O O O O O Ce Ce O O Ce O O Ce O Ce Ce O O Ce O Ce O Ce O O Ce", "tags": "101000110010010110110100101010110101100011110110011011010001100101011000122122212221121222221212122211121121112211112121112121221111222221211121111111111111111111111111111111111111", "positions_angstrom": [[6.059, 8.028, 11.348], [5.356, 6.507, 5.957], [5.458, 1.694, 9.304], [4.18, 5.397, 5.796], [1.628, 4.806, 5.724], [1.114, 8.47, 7.891], [4.506, 2.672, 10.178], [4.836, 5.161, 9.855], [8.049, 5.33, 6.168], [6.78, 2.412, 8.621], [0.45, 3.452, 9.888], [6.089, 2.103, 6.105], [2.906, 4.525, 8.02], [4.676, 8.121, 12.186], [0.042, 10.028, 6.092], [6.394, 6.259, 15.367], [1.478, 9.229, 16.611], [6.75, 5.894, 5.363], [3.356, 5.499, 9.226], [6.131, 0.691, 10.363], [1.043, 8.726, 6.298], [5.611, 8.064, 9.791], [2.514, 9.02, 5.739], [9.442, 9.755, 8.425], [0.286, 1.867, 9.562], [4.476, 9.098, 7.643], [8.53, 1.445, 13.699], [7.927, 3.803, 6.677], [3.186, 8.931, 14.139], [8.487, 1.21, 6.874], [9.907, 4.288, 10.826], [4.835, 9.866, 16.212], [0.017, 8.71, 9.048], [0.077, 5.671, 11.529], [3.513, 2.834, 6.083], [0.994, 7.748, 17.042], [1.676, 5.838, 11.85], [0.571, 7.324, 5.638], [4.574, 1.642, 6.456], [4.758, 7.742, 8.477], [5.146, 3.943, 10.922], [-0.521, 8.025, 17.651], [6.608, 3.581, 11.508], [2.23, 7.134, 17.914], [0.358, 5.767, 6.077], [1.548, 1.108, 10.238], [0.532, 9.186, 10.508], [5.62, 6.753, 7.539], [9.351, 6.058, 8.603], [2.351, 5.399, 10.468], [9.34, 1.383, 10.141], [4.083, 9.208, 6.062], [8.9, 4.987, 9.739], [3.169, 8.512, 12.607], [9.804, 0.37, 7.296], [9.665, 7.393, 9.451], [4.896, 7.964, 5.338], [0.142, 5.61, 7.698], [4.504, 1.344, 8.061], [8.452, 5.878, 13.767], [1.916, 4.816, 13.076], [0.369, 1.413, 8.001], [4.37, 0.25, 5.638], [3.298, 4.041, 13.536], [9.456, 5.36, 5.342], [4.193, 2.017, 15.84], [3.315, 7.041, 8.643], [1.306, 10.421, 11.304], [7.189, 1.634, 14.639], [8.207, 6.273, 7.489], [3.06, 4.377, 6.396], [7.349, 2.369, 7.085], [5.698, 7.276, 20.036], [9.242, 4.895, 25.386], [5.746, 7.702, 25.442], [7.485, 9.859, 21.297], [0.496, 8.853, 25.011], [9.244, 10.144, 25.388], [7.493, 3.602, 25.016], [4.009, 0.741, 19.94], [0.494, 7.383, 23.62], [0.492, 4.858, 23.428], [2.243, 4.895, 25.382], [9.273, 0.764, 21.733], [7.499, 0.735, 19.782], [2.244, 1.019, 23.912], [7.067, 3.266, 14.927], [7.496, 8.852, 25.015], [5.741, 2.452, 25.443], [5.743, 1.016, 23.917], [0.494, 3.603, 25.01], [7.492, 2.131, 23.629], [9.39, 3.359, 12.014], [2.245, 6.269, 23.912], [7.492, 4.669, 21.299], [4.002, 10.108, 23.43], [3.985, 8.486, 19.792], [2.245, 7.705, 25.438], [3.999, 4.859, 23.43], [3.994, 3.602, 25.013], [5.74, 1.856, 18.08], [2.186, 1.89, 17.99], [0.513, 9.806, 21.332], [7.495, 7.382, 23.626], [9.218, 3.481, 21.487], [7.674, 8.696, 16.43], [7.493, 4.855, 23.432], [2.33, 7.289, 20.05], [3.97, 2.902, 17.543], [2.228, 1.985, 20.141], [3.997, 7.383, 23.624], [9.242, 1.016, 23.915], [2.234, 6.0, 21.707], [3.962, 3.203, 19.658], [2.282, 8.71, 21.631], [5.746, 3.495, 21.492], [7.493, 10.106, 23.433], [5.746, 1.968, 20.158], [5.743, 4.893, 25.389], [7.505, 3.263, 19.635], [5.523, 7.424, 17.895], [0.521, 3.217, 19.738], [0.492, 10.108, 23.428], [9.252, 2.026, 20.065], [9.247, 7.704, 25.438], [4.003, 9.805, 21.354], [3.998, 8.853, 25.013], [0.492, 2.132, 23.621], [0.49, 4.626, 21.292], [5.779, 8.7, 21.554], [5.803, 0.733, 21.788], [5.454, 4.37, 17.347], [5.745, 6.266, 23.916], [3.995, 2.133, 23.623], [9.243, 6.267, 23.914], [5.744, 10.143, 25.391], [2.245, 10.145, 25.381], [2.768, 2.521, 13.615], [2.242, 2.455, 25.436], [5.986, 1.074, 13.715], [3.998, 4.633, 21.287], [2.155, 0.737, 21.756], [9.244, 2.454, 25.44], [9.271, 5.974, 21.707], [2.747, 9.826, 11.733], [4.031, 5.935, 19.741], [2.272, 3.476, 21.537], [2.09, 7.329, 12.261], [0.552, 5.808, 19.607], [7.306, 9.033, 11.676], [9.228, 7.293, 19.742], [0.549, 0.537, 17.267], [0.659, 8.449, 19.824], [7.373, 5.995, 19.785], [9.39, 2.156, 17.914], [9.196, 8.754, 21.417], [0.445, 0.483, 12.52], [0.466, 0.642, 19.706], [0.187, 3.512, 15.543], [0.337, 2.322, 13.819], [0.564, 4.475, 17.402], [2.755, 4.505, 17.17], [8.907, 5.033, 17.194], [7.458, 3.219, 17.318], [4.34, 4.328, 12.284], [0.556, 6.519, 16.054], [4.379, 6.164, 16.792], [1.047, 0.972, 15.307], [6.376, 9.842, 17.495], [6.415, 5.062, 13.699], [5.713, 6.003, 21.759], [4.14, 4.822, 14.673], [3.844, 0.48, 14.635], [9.326, 8.278, 14.02], [8.873, 7.49, 12.314], [7.295, 8.641, 19.526], [8.676, 6.956, 15.797], [6.742, 6.621, 11.855], [7.404, 1.064, 16.141], [7.763, 1.439, 11.575]]}, "run_times": ["melt and quench of 2 cells with the learned potential PET-MAD, 64 runs (180 atoms): 2,544 to 5,465 s each on 4 vCPUs (AMD EPYC, Intel Xeon).", "r²SCAN relaxation, 127 runs (180 atoms): 558 to 12,392 s each on 16 vCPUs (AMD EPYC, Intel Xeon).", "HSE06 single point, 4 runs (180 atoms): 775 to 987 s each on 16 vCPUs (AMD EPYC, Intel Xeon)."]}